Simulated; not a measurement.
{"formula": "AgPdF4", "space_group": "P2_1/c", "property": "infrared spectrum", "method": {"name": "PBEsol+U (U = 3.5 eV on Pd), from the harmonic vibrations at Γ and the Born charges", "program": "dft", "known_error": "In our tests of r²SCAN on 200 measured infrared and Raman lines of 41 crystals, half of the frequencies were within 1.6% and nine in ten within 7%, soft ones worst, but no intensity was compared with a measurement; none of those tests was on a magnet or was in PBEsol+U."}, "notes": ["By symmetry, the optical modes are 6Ag + 6Bg, seen in Raman spectra alone; and 11Au + 10Bu, seen in infrared spectra alone.", "Only a few kinds of bond are examined in naming a mode's motion, so it may also stretch others.", "The lines are at their harmonic, transverse frequencies. Stability away from Γ wasn't calculated. Intensities are areas, averaged over directions and for a mole of the formula as it's written. A relative one has the largest as 100, and is null where symmetry forbids the line. Brackets give the direction of the field that is absorbed. Only the main shares of the kinetic energy are given.", "The remaining notes are on the crystal's structure and ground state.", "r²SCAN can choose the wrong magnetic order, or give one to a crystal that really has none."], "caution": "Some of these results are doubtful; see the notes after them.", "structure": {"cell": {"a": 5.603, "b": 5.317, "c": 5.481, "beta": 97.32}, "sites": [["Ag", "2a", 0, 0, 0], ["Pd", "2d", 0.5, 0, 0.5], ["F", "4e", 0.1868, 0.1507, 0.3917], ["F", "4e", 0.3689, 0.8068, 0.8085]], "relaxed_in": "r²SCAN", "starting_structure": "a calculated one from the Alexandria database"}, "values": {"infrared_active_lines": 21, "strongest_line_cm-1": null}, "ground_state": {"method": "r²SCAN", "program": "dft", "energy_above_hull_meV_per_atom": 11, "magnetic_order": "antiferromagnetic"}, "notes_on_the_results": {"notes": ["Those differ slightly, which adds to the error of any difference between the runs, and can by itself fail a check.", "In r²SCAN the gap is under 0.3 eV, so the crystal was relaxed again in PBEsol+U, with a U of 3.5 eV on Pd. These results are for that crystal, and the structure that is given is the one from which it began. The new cell is 1.2% smaller, and its gap on the k-mesh is 0.09 eV. In PBEsol+U the gap is only 0.09 eV, under our limit of 0.1 eV, below which the response to a field may not be converged. So the spectrum's numbers are only as calculated, and none but the number of lines counts as a value.", "The Born charges, as means over directions and each element's atoms, are 1.32 for Ag, 2.59 for Pd and −0.98 for F. A line's dipole needn't follow from the mean Born charges, since their principal values run from 0.53 to 2.35 for Ag, from 1.07 to 3.97 for Pd and from −2.53 to 0.33 for F.", "The highest longitudinal wave lies at 550 cm⁻¹.", "The remaining notes are on the crystal's structure and ground state.", "The crystal's relaxation moved far from the starting structure.", "Started from a learned potential's guess instead, DFT relaxes the crystal into another form, with space group P2_1/c and 13.39 Å³ per atom, which is 6 meV per atom lower, and which the energy above the hull doesn't count.", "Without a U, the gap in r²SCAN of a compound with moments on an open d shell can be several times too narrow."]}, "run_times": {"this_property": ["PBEsol+U single point, 8 runs (24 atoms, spin-polarised): from 20 s (18 k-points, light settings) to 65 s (32 k-points) on 4 vCPUs (Intel Xeon), summing to 5.5 min.", "PBEsol+U single point (24 atoms, 288 k-points, spin-polarised): 67 s on 16 vCPUs (Intel Xeon).", "PBEsol+U search for the lowest filling of the orbitals, 2 runs (24 atoms, 8 k-points, spin-polarised, light settings): 20 to 37 s each on 4 vCPUs (Intel Xeon).", "PBEsol+U single point, 4 runs (24 atoms, spin-polarised): from 37 s (18 k-points, light settings) to 1.7 min (32 k-points) on 4 vCPUs (Intel Xeon), summing to 3.8 min.", "PBEsol+U relaxation, 2 runs (24 atoms, spin-polarised): 41 s (147 k-points, 2 steps) and 43 s (60 k-points, 8 steps) on 16 vCPUs (Intel Xeon).", "PBEsol+U single point with band energies, 2 runs (24 atoms, 288 k-points, spin-polarised): 45 s (bands at 5 k-points) and 2.3 min (bands at 214 k-points) on 16 vCPUs (Intel Xeon).", "PBEsol+U DFPT Γ-point phonons, permittivity and Born charges with their ground state (24 atoms, 147 k-points, spin-polarised): 84 min on 32 vCPUs (Intel Xeon).", "Together these used 47 vCPU-hours."]}}